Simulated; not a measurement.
{"formula": "Fe7Co", "space_group": "R-3m", "property": "relaxed structure and formation energy", "method": {"name": "r²SCAN", "program": "dft", "known_error": "On magnetic metals in our tests, it missed measured formation enthalpies by 0.08 eV per atom and volumes by 2% on average. Its competing phases and elements may have used one too. Put on one zero, their energies agreed within 0.13 meV per atom in nine of ten, but about one magnetic run in fifty ended in another state."}, "notes": ["A learned potential took the relaxation's first steps, and DFT finished it. No distortion of lower symmetry was looked for, except any that an order of spins or orbitals brings, so the crystal may be unstable against one.", "The hull is built from a list of measured and predicted phases of these elements, in the same method. Most of those were relaxed by a learned potential and then loosely by DFT, which in a few left the potential's cell as it was.", "In our tests the cohesive energies of 22 transition metals missed by 0.4 eV per atom on average, and a compound carries its elements' errors in proportion.", "The states at the Fermi level are averaged over about 0.1 eV.", "A label such as Fe1 counts that element's sites, in the structure's order.", "The formation energy is relative to ferromagnetic bcc Fe and ferromagnetic fcc Co (lower in r²SCAN than its usual form).", "r²SCAN puts the magnetic metals Cr, Fe and Co too low in energy beside many of their compounds, so one that has been made can seem unstable, most of all where that element is among its competing phases. In our tests, the formation energies of CoSb, Co₂P, Zr₂Co, HfCo₂, FeGe, FeSi and Cr₃Si lay about 0.1 to 0.2 eV per atom above measured ones, but those of Pt's alloys with Cr or Fe (CrPt₃, FePt, FePt₃ and Fe₃Pt) lay about as far below.", "r²SCAN can give a metal moments that are too large, or that the real one lacks, and can choose the wrong order."], "values": {"formation_energy_eV_per_atom": -0.061, "energy_above_hull_meV_per_atom": 7, "cohesive_energy_eV_per_atom": 4.73, "band_gap_eV": 0.0, "states_at_fermi_level_per_eV_per_atom": 0.6, "unenhanced_sommerfeld_coefficient_mJ_per_K2_per_mol_of_atoms": 1.41, "density_g_per_cm3": 8.06, "volume_Å3_per_atom": 11.58, "magnetic_order": "ferromagnetic", "kind_of_order_is_decided_in_this_method": true, "net_moment_μB_per_formula_unit": 20.34, "dimensions_of_bonding": 3, "is_polar": false, "nearest_neighbours_Å": {"Fe–Co": 2.44, "Fe–Fe": 2.45}, "neighbours": {"Fe1": "14 Fe (6 at 2.48, 2 at 2.49 and 6 at 2.83 Å)", "Fe2": "3 Co at 2.46 Å and 11 Fe (5 at 2.47 to 2.49 and 6 at 2.82 to 2.85 Å)", "Fe3": "11 Fe (8 at 2.45 to 2.49 and 3 at 2.83 Å) and 3 Co at 2.87 Å", "Fe4": "1 Co at 2.44 Å and 13 Fe (7 at 2.45 to 2.48 and 6 at 2.85 to 2.88 Å)", "Co": "14 Fe (2 at 2.44, 6 at 2.46 and 6 at 2.87 Å)"}, "lowest_mixture_of_other_formulas": [{"formula": "Fe4Co", "space_group": "I4/mmm", "share_of_atoms": 0.625, "formation_energy_eV_per_atom": -0.109, "structure_is_from": "Alexandria"}, {"formula": "Fe", "share_of_atoms": 0.375}], "energy_above_that_mixture_meV_per_atom": 7}, "structure": {"cell": {"a": 4.032, "c": 19.74}, "sites": [["Fe", "3a", 0, 0, 0], ["Fe", "6c", 0, 0, 0.1263], ["Fe", "6c", 0, 0, 0.2515], ["Fe", "6c", 0, 0, 0.3763], ["Co", "3b", 0, 0, 0.5]], "relaxed_in": "r²SCAN", "before_relaxation": {"source": "a calculated one from the Alexandria database", "space_group": "R-3m", "cell": {"a": 4.023, "c": 19.716}, "sites": [["Fe", "3a", 0, 0, 0], ["Fe", "6c", 0, 0, 0.1254], ["Fe", "6c", 0, 0, 0.2504], ["Fe", "6c", 0, 0, 0.3755], ["Co", "3b", 0, 0, 0.5]]}}, "notes_on_the_results": {"notes": ["Another structure of this formula, one from the Materials Project in space group Im-3m, lies 2 meV per atom above the crystal, which counts as a tie, and has nearly the same volume."]}, "run_times": {"relaxation_and_ground_state": ["The learned potential PET-OMat, first guess at the structure, which DFT may not use (8 atoms): 8 s on 4 vCPUs (AMD EPYC).", "r²SCAN single point, 15 runs: from 7 s (8 atoms, 392 k-points, light settings) to 20 s (8 atoms, 864 k-points, spin-polarised) on 4 vCPUs (AMD EPYC), summing to 2.9 min.", "r²SCAN single point, 15 runs (spin-polarised): from 9 s (16 atoms, 196 k-points, light settings) to 21 s (32 atoms, 108 k-points, light settings) on 16 vCPUs, summing to 3.0 min.", "r²SCAN relaxation, 3 runs (spin-polarised): from 9 s (8 atoms, 500 k-points, 6 steps) to 28 s (16 atoms, 256 k-points, 7 steps) on 16 vCPUs (AMD EPYC), summing to 52 s.", "r²SCAN single point, 8 runs (8 atoms, 392 k-points, spin-polarised, light settings): 24 s to 4.1 min each on 4 vCPUs (AMD EPYC), summing to 16 min.", "r²SCAN single point, 3 runs (16 atoms, 196 k-points, spin-polarised, light settings): 2.9 to 3.6 min each on 32 vCPUs (AMD EPYC), summing to 10 min.", "r²SCAN relaxation, with its SCF unconverged (16 atoms, 224 k-points, spin-polarised, 9 steps): 6.5 min on 16 vCPUs (AMD EPYC).", "r²SCAN relaxation (16 atoms, 224 k-points, spin-polarised, 24 steps): 21 min on 32 vCPUs (AMD EPYC).", "r²SCAN single point with band energies (8 atoms, 864 k-points, bands at 213 k-points, spin-polarised): 15 s on 16 vCPUs (AMD EPYC).", "Together these used 21 vCPU-hours."]}}